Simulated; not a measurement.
{"formula": "Ti4Fe", "space_group": "I4/mmm", "property": "electric field gradients and quadrupole couplings", "method": {"name": "r²SCAN", "program": "dft", "known_error": "In our tests on 74 crystals, none a known magnet or with a U, 83 quadrupole couplings lay typically 10% from the measured ones, but small ones can be far off, and in four salts with nearly degenerate d orbitals Fe's Mössbauer splittings were mostly 1.6 to 3 times too large."}, "notes": ["The gradients are for atoms at rest. Vzz is the tensor's principal value of largest size. A coupling is the size of eQVzz/h, for the isotope's tabulated quadrupole moment Q (Stone, IAEA, INDC(NDS)-0833, 2021). A site's number counts its element's sites in the structure's order.", "The gradients are those of the magnetic state, whose order, uneven filling of the orbitals or slight distortion can give a site a gradient or an asymmetry that the structure's symmetry forbids. Where it makes a site's atoms differ, the largest is given. An NQR line leaves out the hyperfine field of that order, which would split it.", "The remaining notes are on the crystal's structure and ground state.", "Another structure of this formula, one from Alexandria in space group I4/m, lies 19 meV per atom below the crystal.", "r²SCAN puts the magnetic metals Cr, Fe and Co too low in energy beside many of their compounds, so one that has been made can seem unstable, most of all where that element is among its competing phases."], "caution": "Some of these results are doubtful; see the notes after them.", "values": {"sites": {"Ti1": {"Vzz_1e21_V_per_m2": 0.85, "asymmetry": 0.25, "Vzz_axis": "along c", "isotope": "49Ti", "quadrupole_coupling_size_MHz": 5.06, "highest_NQR_line_MHz": 1.08}, "Ti2": {"Vzz_1e21_V_per_m2": 0.61, "asymmetry": 0.33, "Vzz_axis": "along c", "isotope": "49Ti", "quadrupole_coupling_size_MHz": 3.67, "highest_NQR_line_MHz": 0.778}, "Fe": {"Vzz_1e21_V_per_m2": -0.28, "asymmetry": 0.3}}}, "structure": {"cell": {"a": 2.967, "c": 17.517}, "sites": [["Ti", "4e", 0, 0, 0.1921], ["Ti", "4e", 0, 0, 0.4168], ["Fe", "2a", 0, 0, 0]], "relaxed_in": "r²SCAN", "starting_structure": "a calculated one from the Alexandria database"}, "ground_state": {"method": "r²SCAN", "program": "dft", "energy_above_hull_meV_per_atom": 61, "magnetic_order": "antiferromagnetic", "kind_of_order_is_decided_in_this_method": false}, "notes_on_the_results": {"notes": ["At Fe, a coarser mesh of k-points may change the gradient by up to a quarter, or by 0.04 × 10²¹ V/m² where it is small.", "The remaining notes are on the crystal's structure and ground state.", "The magnetic order is undecided, since the lowest states are too close to rank with confidence. DFT often gives a metal weak moments that the real one lacks, so this one's may not be real."]}, "run_times": {"this_property": ["r²SCAN single point with electric field gradients, 2 runs (10 atoms, spin-polarised): 47 s (1,200 k-points) and 2.2 min (2,500 k-points) on 16 vCPUs (Intel Xeon)."]}}